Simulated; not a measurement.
{"formula": "Cr3FeAl2", "space_group": "P4mm", "property": "Bader charges", "method": {"name": "r²SCAN, with Bader's analysis of the density", "program": "our DFT code", "known_error": "In our tests on over 100 crystals, our DFT code's and VASP's mean charges of an element differed by 0.01 e in the median, and by about 0.3 e at most, in perchlorates, where our DFT code's match a calculation with all the electrons."}, "notes": ["Sites are numbered by element in the order of the structure's list, and are given only where an element's atoms differ by 0.05 e or more.", "A Bader charge is not an oxidation state: in a salt it's usually smaller, and in an alloy it also counts how the atoms share the space.", "Our own script averages the atoms' charges, and gives any maximum of the density on a bond between two like atoms of a non-metal or metalloid to those atoms.", "Electrons between the atoms, as in an electride, count as an atom's unless the density has a maximum there.", "The remaining notes are on the crystal's structure and ground state.", "r²SCAN puts the magnetic metals Cr, Fe and Co too low in energy beside many of their compounds, so one that has been made can seem unstable, most of all where that element is among its competing phases.", "r²SCAN can give a metal moments that are too large, or that the real one lacks, and can choose the wrong order.", "r²SCAN's large moments on Cr made several metals' volumes over 5% too large in our tests."], "structure": {"cell": {"a": 2.996, "c": 8.773}, "sites": [["Cr", "1a", 0, 0, 0], ["Cr", "1a", 0, 0, 0.3492], ["Cr", "1b", 0.5, 0.5, 0.4943], ["Fe", "1b", 0.5, 0.5, 0.8504], ["Al", "1a", 0, 0, 0.6849], ["Al", "1b", 0.5, 0.5, 0.1675]], "relaxed_in": "r²SCAN", "starting_structure": "a guess, made by putting other elements into another crystal's structure, and relaxing or resizing it with learned potentials"}, "values": {"mean_charges_e": {"Cr": -0.19, "Fe": -0.78, "Al": 0.68}, "charges_of_unlike_sites_e": {"Cr1": -0.23, "Cr2": -0.2, "Cr3": -0.15, "Al1": 0.75, "Al2": 0.61}, "mean_basin_volumes_Å3": {"Cr": 13.9, "Fe": 15.2, "Al": 11.0}}, "ground_state": {"method": "r²SCAN", "program": "our DFT code", "energy_above_hull_meV_per_atom": 130, "magnetic_order": "ferrimagnetic"}, "run_times": {"this_property": ["Our DFT code, r²SCAN single point with Bader charges (6 atoms, 1,152 k-points, spin-polarised): 1.8 min on 4 vCPUs (AMD EPYC)."]}}